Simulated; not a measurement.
{"formula": "K3MoF7", "space_group": "Cm", "property": "lattice thermal conductivity", "of": {"temperature_K": 300}, "method": {"name": "the phonons' Boltzmann equation by relaxation times, with three-phonon and isotope scattering but none by spins, and wave-like tunnelling between branches, on forces from r²SCAN+U", "program": "The DFT code and phono3py 4.13, with our own scripts for the force constants", "known_error": "In our tests near 300 K, some in PBEsol, crystals that were too anharmonic for this method or had imaginary modes came out at 0.3 to 4 times the measured value."}, "notes": ["The crystal is taken as perfectly ordered, and any mixing of its elements on one kind of site, as in a solid solution, would usually lower the conductivity, and greatly if their masses differ widely.", "The forces are those of the ferromagnetic state that was calculated, at 0 K. Heat that the spins carry is left out, and so is their scattering of phonons. That scattering would lower the lattice's part, above all where the spins are disordered. In our test at 300 K, MnF₂, MnO and MnTe, and NiO and Fe₂O₃ with a U, came out at 0.7 to 1.4 times their measured conductivities, but Cr₂O₃ at 3.4 times.", "An element's sites are numbered in the order in which the structure lists them.", "Wavevectors q are in the reciprocal axes of the conventional cell.", "The remaining notes are on the crystal's structure and ground state.", "The gap in r²SCAN+U may be too narrow, but a U on Mo or W can also open a gap in a crystal that is really a metal.", "r²SCAN+U can choose the wrong magnetic order, or give one to a crystal that really has none."], "caution": "Some of these results are doubtful; see the notes after them.", "values": {"conductivity_W_per_m_K": null}, "structure": {"cell": {"a": 8.416, "b": 8.129, "c": 6.759, "beta": 124.55}, "sites": [["K", "2a", 0, 0, 0], ["K", "4b", 0.007, 0.2662, 0.517], ["Mo", "2a", 0.4595, 0, 0.9831], ["F", "2a", 0.1666, 0, 0.7637], ["F", "2a", 0.3655, 0, 0.2047], ["F", "2a", 0.6357, 0, 0.8695], ["F", "4b", 0.1379, 0.3333, 0.2296], ["F", "4b", 0.3784, 0.213, 0.7865]], "relaxed_in": "r²SCAN+U (U = 2.7 eV on Mo)", "starting_structure": "a calculated one from the Open Quantum Materials Database"}, "ground_state": {"method": "r²SCAN+U", "program": "dft", "energy_above_hull_meV_per_atom": 0, "magnetic_order": "ferromagnetic", "kind_of_order_is_decided_in_this_method": false}, "notes_on_the_results": {"notes": ["The conductivity isn't settled, since the fitted force constants give imaginary phonons, among them one of 16i cm⁻¹ at q = (2/3, 0, −7/12) (in the Brillouin zone of Cm), with 70% of its kinetic energy on F (54% on F4 and 13% on F5), 19% on K (13% on K2) and 11% on Mo, so the crystal may be unstable at 0 K in this method, though the error from the fit or the k-points can be as large in a soft mode.", "With the imaginary modes simply left out, phono3py gives 0.56 W/(m K) at 300 K, as a mean over directions, with principal values from 0.50 to 0.64. That is by relaxation times and tunnelling, and without four-phonon scattering. It may be far off, and counts as no value. In our test in DFT, five real crystals with modes of up to 110i cm⁻¹ came out at 0.3 to 1.9 times their measured conductivities.", "Its harmonic spectrum, by frozen waves, leaves it unsettled whether any mode is imaginary. The lowest came out at 14i cm⁻¹ at q = (2/3, 0, −2/3).", "The remaining notes are on the crystal's structure and ground state.", "The magnetic order is undecided, since the lowest states are too close to rank with confidence."]}, "run_times": {"this_property": ["Drawing of randomly displaced supercells: 2 s on 4 vCPUs (AMD EPYC).", "r²SCAN+U single point, 134 runs (spin-polarised): from 6 s (33 atoms, 2×2×2 k-mesh) to 54 s (55 atoms, 6 k-points) on 16 vCPUs, summing to 41 min.", "r²SCAN+U single point, 12 runs (spin-polarised): from 25 s (33 atoms, 4 k-points) to 42 s (44 atoms, 3 k-points) on 4 vCPUs (Intel Xeon), summing to 7.1 min.", "PBEsol+U single point, 4 runs (11 atoms, spin-polarised): from 11 s (32 k-points, light settings) to 27 s (60 k-points) on 4 vCPUs (Intel Xeon), summing to 72 s.", "PBEsol+U single point (11 atoms, 245 k-points, spin-polarised): 23 s on 16 vCPUs (Intel Xeon).", "PBEsol+U search for the lowest filling of the orbitals, 2 runs (11 atoms, 18 k-points, spin-polarised, light settings): 7 to 21 s each on 4 vCPUs (Intel Xeon).", "PBEsol+U relaxation (11 atoms, 60 k-points, spin-polarised, 6 steps): 15 s on 16 vCPUs (Intel Xeon).", "PBEsol+U single point with band energies, 2 runs (11 atoms, 245 k-points, spin-polarised): 17 s (bands at 119 k-points) and 25 s (bands at 58 k-points) on 16 vCPUs.", "PBEsol+U DFPT permittivity and Born charges with their ground state (11 atoms, 60 k-points, further k-points of its own for the field's response, spin-polarised): 23 s on 16 vCPUs (Intel Xeon).", "phono3py, harmonic phonons, after a fit of force constants to given forces (11 atoms, 882 q-points): 2.0 min on 16 vCPUs (Intel Xeon).", "phono3py, phonon Boltzmann transport by relaxation times with three-phonon scattering, after a fit of force constants to given forces (11 atoms, 882 q-points): 4.5 min on 16 vCPUs (Intel Xeon).", "Together these used 14 vCPU-hours."]}}